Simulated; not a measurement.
{"series": "V adatoms on free-standing monolayers", "what_changes": "the monolayer", "about": "These values are gathered from the members' own records, and the series may have further members that aren't given here. A pair of members is compared in the methods that have both. The methods disagree on it if two put it in opposite orders, each by more than any stated margin, and it's otherwise too close to tell if one is within that margin. Signs are counted likewise. A percentage is null where the mean size is within the margin. Agreement between methods doesn't show that they're right.", "quantities": [{"quantity": "barrier for hopping, in the easiest direction, in eV", "methods_and_checks": ["Plane-wave PAW in the DFT code. Sites and paths were searched on a learned potential that was corrected to each member's first method, and were converged in every semilocal one, while any hybrid's values are single points. A barrier for hopping is the highest saddle on the lowest route that was found from the adatom's lowest site to a copy of it, less that site's energy. On flat faces, mostly of metals, r²SCAN+rVV10's barriers have a median error of 26% against 87 measurements, which misses our mark of 20%. Only 9 of them weren't on metals."], "members": [{"member": "graphene", "note": "Its own record lists a doubt.", "r²SCAN+rVV10": 0.165}, {"member": "monolayer 1T-HfSe₂", "note": "Its own record lists a doubt.", "r²SCAN+rVV10": 0.722, "rev-vdW-DF2": 0.931, "PBEsol": 1.05, "HSE06": 0.596}, {"member": "monolayer 1T-HfS₂", "note": "Its own record lists a doubt.", "r²SCAN+rVV10": 0.751, "rev-vdW-DF2": 1.002, "PBEsol": 1.136, "HSE06": 0.564}, {"member": "monolayer 1T-SnS₂", "note": "Its own record lists a doubt.", "r²SCAN+rVV10": 1.385, "rev-vdW-DF2": 1.47, "PBEsol": 1.531, "HSE06": 1.135}, {"member": "monolayer 1T-ZrS₂", "note": "Its own record lists a doubt.", "r²SCAN+rVV10": 0.838, "rev-vdW-DF2": 1.048, "PBEsol": 1.158, "HSE06": 0.704}, {"member": "monolayer MoSe₂", "note": "Its own record lists a doubt.", "r²SCAN+rVV10": 0.554, "HSE06": 0.382}, {"member": "monolayer MoS₂", "note": "Its own record lists a doubt.", "r²SCAN+rVV10": 0.668, "HSE06": 0.557}, {"member": "monolayer MoTe₂", "note": "Its own record lists a doubt.", "r²SCAN+rVV10": 0.509, "HSE06": 0.297}, {"member": "monolayer WSe₂", "note": "Its own record lists a doubt.", "r²SCAN+rVV10": 0.443, "rev-vdW-DF2": 0.57, "HSE06": 0.24}, {"member": "monolayer WS₂", "note": "Its own record lists a doubt.", "r²SCAN+rVV10": 0.587, "HSE06": 0.421}, {"member": "monolayer h-BN", "rev-vdW-DF2": 0.257, "PBEsol": 0.264}]}, {"quantity": "adsorption energy, in eV", "methods_and_checks": ["Plane-wave PAW in the DFT code. Sites and paths were searched on a learned potential that was corrected to each member's first method, and were converged in every semilocal one, while any hybrid's values are single points. An adsorption energy is from the clean slab and the free atom, and is negative where the atom binds. Against 26 measured adsorption energies of metal atoms, nearly all on metals, r²SCAN+rVV10's median error is 26% (0.53 eV; always guessing the measured median gives 15%), and it binds too strongly in 21. That misses our mark of 10%."], "members": [{"member": "graphene", "note": "Its own record lists a doubt.", "r²SCAN+rVV10": -1.094}, {"member": "monolayer 1T-HfSe₂", "note": "Its own record lists a doubt.", "r²SCAN+rVV10": -3.116, "rev-vdW-DF2": -3.613, "PBEsol": -4.198, "HSE06+D3(BJ)": -2.962}, {"member": "monolayer 1T-HfS₂", "note": "Its own record lists a doubt.", "r²SCAN+rVV10": -3.364, "rev-vdW-DF2": -3.89, "PBEsol": -4.478, "HSE06+D3(BJ)": -3.144}, {"member": "monolayer 1T-PtSe₂", "note": "Its own record lists a doubt, and the adatom is only metastable on the surface. A rearranged structure has an adsorption energy of -4.31 eV in r²SCAN+rVV10.", "r²SCAN+rVV10": -3.255, "rev-vdW-DF2": -3.669, "PBEsol": -3.97, "HSE06+D3(BJ)": -2.981}, {"member": "monolayer 1T-PtS₂", "note": "Its own record lists a doubt, and the adatom is only metastable on the surface. A rearranged structure has an adsorption energy of -4.73 eV in r²SCAN+rVV10.", "r²SCAN+rVV10": -3.27, "HSE06+D3(BJ)": -3.072}, {"member": "monolayer 1T-SnS₂", "note": "Its own record lists a doubt.", "r²SCAN+rVV10": -4.544, "rev-vdW-DF2": -5.192, "PBEsol": -5.341, "HSE06+D3(BJ)": -4.157}, {"member": "monolayer 1T-ZrS₂", "note": "Its own record lists a doubt.", "r²SCAN+rVV10": -3.838, "rev-vdW-DF2": -4.353, "PBEsol": -4.927, "HSE06+D3(BJ)": -3.528}, {"member": "monolayer MoSe₂", "note": "Its own record lists a doubt.", "r²SCAN+rVV10": -1.959, "HSE06+D3(BJ)": -1.755}, {"member": "monolayer MoS₂", "note": "Its own record lists a doubt.", "r²SCAN+rVV10": -2.42, "HSE06+D3(BJ)": -2.173}, {"member": "monolayer MoTe₂", "note": "Its own record lists a doubt.", "r²SCAN+rVV10": -1.839, "HSE06+D3(BJ)": -1.781}, {"member": "monolayer WSe₂", "note": "Its own record lists a doubt.", "r²SCAN+rVV10": -1.535, "rev-vdW-DF2": -1.772, "HSE06+D3(BJ)": -1.372}, {"member": "monolayer WS₂", "note": "Its own record lists a doubt.", "r²SCAN+rVV10": -1.929, "HSE06+D3(BJ)": -1.685}, {"member": "monolayer h-BN", "r²SCAN+rVV10": -0.665, "PBEsol": -0.864, "HSE06+D3(BJ)": -0.539}]}]}